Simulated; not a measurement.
{"title": "A matched pair for the selective deposition of Mo: MoCl₅, with butanal as the inhibitor, on Pt(111) and on SiO₂", "precursor": "MoCl₅ [molybdenum pentachloride]", "inhibitor": "butanal", "co-reactant": "H₂ [hydrogen]", "series": ["Selective deposition: MoCl₅ [molybdenum pentachloride], after butanal, on two surfaces. The first is each member in turn, and the second is amorphous SiO₂ with 4.1 OH per nm²", "Selective deposition: MoCl₅ [molybdenum pentachloride], after each inhibitor, on two surfaces. The first is bare Pt(111), and the second is amorphous SiO₂ with 4.1 OH per nm²"], "method": "Plane-wave PAW DFT, on periodic slabs. Learned potentials quenched any glass and proposed the poses and paths, and r²SCAN+rVV10 refined the lowest, so it gives the structures, bond lengths and charges. The other functionals' energies are single points on those structures, with hybrids only where the slab has a gap. A lower pose or path may exist, and only a few sorts of first reaction were searched. On a layer those were up to three sorts at what is left of the surface, and one attack on the inhibitor.", "known_errors": "Such calculations failed our test of whether they predict a measured selectivity. A kinetic rule, which we fixed beforehand, turned their energies into a call of growth on one surface, on the other, or with no selectivity. It was right for 22 of 50 published cases (44%), where always saying “no selectivity” is right for 25. Of the 25 selective cases it got 6 and had 3 backwards, and it called 9 of the other 25 selective. Where all the functionals agreed it was right for 19 of 38. On 24 further cases it got 11, as does that same guess. This tests the slabs, the energies and that rule together, and says nothing of any one energy's accuracy. The simpler comparisons of rates that are given here weren't tested themselves, and neither they nor the methods' agreement should be read as a forecast of whether or where a film grows. Each surface is one small, ideal patch, which is taken to stay as it is. A rate is that of the most reactive site that was found, however scarce, so a face with few such sites can seem as reactive as one with many. Steps, grain boundaries, dirt, later reactions, the precursor's decomposition in the gas and the growth of nuclei are left out, so a ratio of first steps' rates isn't a film's selectivity. This method's transition states missed our check against measurements: r²SCAN+rVV10 put 18 of 19, mostly of small molecules on silicon and metals, lower against the gas than experiments do, and was off by 0.38 eV on average (76% of their mean size, or 3.7 decades in a rate at 250 °C), and rev-vdW-DF2 by 0.30 eV (59%). A second check judged r²SCAN+rVV10's mean errors by pass marks that we fixed beforehand. Its measurements are mostly of small molecules, and its desorptions mostly of weakly bound ones, near 200 K. The 55 free-energy barriers to desorption from metals were 22% off, mostly too high, which passes, but is no better than guessing one value for all (rev-vdW-DF2 was 30% off, mostly too low, and misses). Without Au and Ag r²SCAN+rVV10's error is 32%, which would miss. The 31 on bare oxides and graphite were 18% off, which passes (rev-vdW-DF2 was 29% off, and misses). The 20 prefactors of desorption were 1.5 decades off, mostly too high, which only just passes, but is no better than guessing one value for all. The 16 free-energy barriers to a first reaction on metals were 26% off, mostly too low, which misses (rev-vdW-DF2 was 26% off, mostly too low, and misses). The 14 free-energy barriers to a layer's decomposition on metals were 51% off, mostly too high, which misses, and is no better than guessing one value for all (rev-vdW-DF2 was 50% off, and misses). The worst was four times too high, in a perfect layer that left its fragments no free site, and 3 more layers gave no value. The 10 chances that a precursor reacts at a collision were 4.2 decades off, too high in 8, which misses, and is no better than guessing one value for all (rev-vdW-DF2 was 4.0 decades off, too high in 8, and misses). About half of those references are our estimates from the dose that saturates a face, whereas the calculation is for its best site. The 12 chances that H₂ or CH₄ reacts at a collision with a metal were 1.6 decades off, too high in 12, which passes (rev-vdW-DF2 was 1.0 decades off, too high in 10, and passes). The 43 full layers' densities were 27% off, which misses. On metals the outcome was right for 42 of 43 molecules that react on heating, and 18 of 27 that leave whole, which misses. Another 5 of its slowest cases hadn't ended. No rate was checked for a precursor of Mo, Ru or Hf, on a native oxide, or for any precursor on a layer. The SiO₂ slab isn't in its lowest form. The values here count from the slab as it was prepared, unless they say otherwise.", "definitions": "Energies are electronic ones, in eV, with no zero-point term. A binding energy, a top and a reaction energy count from the surface and the molecule apart, and are negative where they lie lower. A reaction's top is its highest saddle, or what stands in for one, and its products may lie higher still. Its barrier is that top above the whole molecule's bound state, as it's given. No barrier was searched between that state and the gas or a path's start, so the desorption barrier is taken as the binding's size. A reaction's values are those of the site where its path was followed, and its product may lie lower at another. A table of the fastest reaction's rates takes each method's own fastest at each temperature. But on a layer each reaction's way in from the gas was followed too, and gives the top where it's the harder step. A layer's loss counts from the intact layer, with any co-reactant apart. It's that of one of the better-held molecules, so a weaker one may go sooner, and the last ones later. A method that has no value for it is given r²SCAN+rVV10's in the fates. Those and the uptakes are a freshly dosed layer's, before any co-reactant. A star marks what is bound to the surface, and ·H a molecule or ligand that has taken up a hydrogen.", "rates": {"about": "Rates are by transition-state theory, from each named method's energies on r²SCAN+rVV10's structures, with a value for each temperature. The spread is the range of the methods' logarithms. rev-vdW-DF2 and optB88-vdW are close kin, so their agreement shows little. Gases are ideal, with their translation, rigid rotation, symmetry number and spin. Calculated vibrations are r²SCAN+rVV10's harmonic ones, of the whole molecule and of the surface's light atoms that it engages. A small imaginary one counts as real, and any under 50 cm⁻¹ is raised to that. Vibrations from the clean face are r²SCAN+rVV10's harmonic ones for the same sort of state without the inhibitor, so they leave out any entropy that crowding takes. Estimated vibrations come from a rule of ours, which turns a gas's rigid motions into soft vibrations and is fitted to calculated ones, so their prefactors are only typical ones. On 919 calculated states, most of them outside that fit, it misses the free energy's thermal part by 12% on average (about 13-fold in a rate at 280 °C), and by far more with bulky ligands, so it's shifted to match a like calculated state where there is one. Every site is taken to cover 0.2 nm², to match the calculated one, to ignore its neighbours and to trap each molecule that strikes it while it's empty. Desorption follows from that by detailed balance. “At once” marks a constant over kT/h, about 10¹³ s⁻¹, where this theory fails and no spread is given. A reaction's rate is how fast an unreacted site is converted for good, if that were its only reaction. A product can fall back until its by-product leaves, or until a further step uses it up, which is assumed to take a second. Only the time that a site spends unreacted is counted, so a rate can exceed that step's. A layer's group that leaves as a molecule counts as lost only once it's in the gas. An H atom that splits off an arriving molecule on a metal is assumed not to return. The rate includes the wait for a molecule, so it can't exceed the collisions, and methods that all reach that limit may still differ on the barrier. Tunnelling, other conformers and a weakly bound molecule's free gliding are left out, so the spread isn't the whole error. These are single steps on an ideal face, and not rates of growth.", "celsius": [250, 400, 550], "pressures_Pa": {"precursor": 10, "inhibitor": 100, "co-reactant": 100}}, "surfaces": {"Pt(111)": {"is": "bare Pt(111)", "work_function_eV": {"r²SCAN+rVV10": 5.82}}, "SiO₂": {"is": "amorphous SiO₂ with 4.1 OH per nm²", "note": "This is one patch of 1.5 nm² of one glass, whose sites differ from each other and from other patches'. It has strained small rings, and hollows about 5 Å deep.", "slab's_band_edges_from_the_vacuum_eV": {"r²SCAN+rVV10": {"highest_filled": -8.15, "lowest_empty": -1.93}, "HSE06-D3(BJ)": {"highest_filled": -9.09, "lowest_empty": -1.75}}}}, "precursor_on_the_clean_surfaces": {"Pt(111)": {"cell": "1.07 nm², 64 atoms before the gas, 3×3 k-points and 570 eV", "doubts": ["Some of these results are doubtful; see the notes after them."], "whole_molecule": {"held_by": "2 bonds between its Mo and the face's Pt and 4 bonds between its Cl and the face's Pt", "shortest_distances_Å": {"its Mo to the face's Pt": 2.5, "its Cl to the face's Pt": 2.38}, "its_most_stretched_bond": "Mo–Cl, by 17%", "bader_charge_of_the_bound_molecule_e": -0.37, "binding_energy_eV": {"r²SCAN+rVV10": -3.28, "rev-vdW-DF2": -2.52, "optB88-vdW": -2.5, "spread": "0.78 eV (24%)"}, "vibrations": "calculated", "desorption": {"log10_prefactor_per_second_at_400_C": 17.8, "log10_rate_constant_per_second": {"r²SCAN+rVV10": [-12.5, -5.7, -1.4], "rev-vdW-DF2": [-5.1, 0.0, 3.2], "optB88-vdW": [-4.9, 0.2, 3.4], "spread": [7.6, 5.9, 4.8]}}}, "fastest_reaction_by_r²SCAN+rVV10_at_400_C": {"equation": "MoCl₅ → MoCl₄* + Cl*", "doubts": ["Some of these results are doubtful; see the notes after them."], "sort": "scission of its Mo–Cl bond", "lengths_at_its_top_Å": {"Mo–Cl, parting": 3.59}, "bader_charge_of_the_gas's_atoms_at_its_end_e": -0.41, "barrier_eV": {"r²SCAN+rVV10": 0.18, "rev-vdW-DF2": 0.16, "optB88-vdW": 0.15, "spread": "0.03 eV (17%)"}, "top_eV": {"r²SCAN+rVV10": -3.11, "rev-vdW-DF2": -2.36, "optB88-vdW": -2.35, "spread": "0.76 eV (24%)"}, "reaction_energy_eV": {"r²SCAN+rVV10": -3.42, "rev-vdW-DF2": -2.58, "optB88-vdW": -2.5, "spread": "0.92 eV (27%)"}, "vibrations": "calculated", "log10_prefactor_per_second_at_400_C": 12.9, "notes_on_the_results": {"doubts": ["By r²SCAN+rVV10 at 400 °C its product mostly falls back, so its rate rests on the assumed further step, and would be higher if that is quicker, as when its parts move apart on the metal or one of them desorbs."]}}, "log10_rate_of_the_fastest_reaction_per_site_per_second": {"r²SCAN+rVV10": [1.7, 1.4, 1.2], "rev-vdW-DF2": [0.9, 0.8, 0.6], "optB88-vdW": [0.4, 0.4, 0.3], "spread": [1.3, 1.0, 0.9]}, "notes_on_the_results": {"doubts": ["In r²SCAN+rVV10 the sizes of the face's moments grow by 4 μB in all under the bound molecule, and the binding includes that change.", "The program warned of the electronic state or energy of the bound molecule (unconfirmed state)."]}}, "SiO₂": {"cell": "1.45 nm², 101 atoms before the gas, 1×1 k-points and 540 eV", "whole_molecule": {"held_by": "1 bond between its Mo and the face's O and 1 hydrogen bond between its Cl and the face's H", "shortest_distances_Å": {"its Mo to the face's O": 2.28, "its Cl to the face's H": 2.11}, "bader_charge_of_the_bound_molecule_e": -0.04, "binding_energy_eV": {"r²SCAN+rVV10": -1.08, "rev-vdW-DF2": -0.9, "optB88-vdW": -1.18, "HSE06-D3(BJ)": -1.15, "spread": "0.28 eV (26%)"}, "vibrations": "calculated", "desorption": {"log10_prefactor_per_second_at_400_C": 17.6, "log10_rate_constant_per_second": {"r²SCAN+rVV10": [8.3, 10.4, 11.7], "rev-vdW-DF2": [10.0, 11.7, 12.8], "optB88-vdW": [7.4, 9.7, 11.1], "HSE06-D3(BJ)": [7.6, 9.9, 11.3], "spread": [2.6, 2.0, 1.7]}}}, "fastest_reaction_by_r²SCAN+rVV10_at_400_C": {"equation": "O–H* + MoCl₅ → O–MoCl₄* + HCl", "doubts": ["Some of these results are doubtful; see the notes after them."], "sort": "exchange of its Cl with the face's O–H", "lengths_at_its_top_Å": {"O–H, parting": 1.83, "H–Cl, forming": 1.31, "Mo–O, forming": 1.96}, "barrier_eV": {"r²SCAN+rVV10": 0.66, "rev-vdW-DF2": 0.6, "optB88-vdW": 0.56, "HSE06-D3(BJ)": 0.64, "spread": "0.10 eV (15%)"}, "top_eV": {"r²SCAN+rVV10": -0.41, "rev-vdW-DF2": -0.31, "optB88-vdW": -0.62, "HSE06-D3(BJ)": -0.51, "spread": "0.31 eV (76%)"}, "reaction_energy_with_the_by_product_in_the_gas_eV": {"r²SCAN+rVV10": -0.2, "rev-vdW-DF2": -0.15, "optB88-vdW": -0.4, "HSE06-D3(BJ)": -0.35, "spread": "0.25 eV (125%)"}, "the_same_with_the_product_settled_to_a_lower_form_which_the_rates_do_not_use_eV": {"r²SCAN+rVV10": -0.67, "rev-vdW-DF2": -0.5, "optB88-vdW": -0.65, "HSE06-D3(BJ)": -0.72, "spread": "0.22 eV (33%)"}, "desorption_barrier_of_the_by_product_eV": {"r²SCAN+rVV10": 0.34, "rev-vdW-DF2": 0.31, "optB88-vdW": 0.4, "HSE06-D3(BJ)": 0.37, "spread": "0.09 eV (26%)"}, "vibrations": "calculated", "log10_prefactor_per_second_at_400_C": 13.3, "notes_on_the_results": {"doubts": ["Another proposed path, which might be lower, came to nothing in DFT."]}}, "log10_rate_of_the_fastest_reaction_per_site_per_second": {"r²SCAN+rVV10": [3.1, 2.3, 1.8], "rev-vdW-DF2": [2.2, 1.6, 1.2], "optB88-vdW": [4.1, 3.7, 3.1], "HSE06-D3(BJ)": [3.8, 3.0, 2.4], "spread": [1.9, 2.1, 1.9]}, "other_reactions": [{"equation": "MoCl₅ → MoCl₄* + Cl*", "no_result": "DFT followed it, but its top, its product or its rate was unsound, so its values are left out. As calculated it wasn't clearly faster than those that are given, though it might be."}]}}, "inhibitor_on_the_clean_surfaces": {"Pt(111)": {"cell": "1.07 nm², 64 atoms before the gas, 3×3 k-points and 570 eV", "doubts": ["Some of these results are doubtful; see the notes after them."], "whole_molecule": {"held_by": "1 bond between its O and the face's Pt and 1 bond between its C and the face's Pt", "shortest_distances_Å": {"its O to the face's Pt": 2.03, "its C to the face's Pt": 2.16}, "its_most_stretched_bond": "C–O, by 11%", "bader_charge_of_the_bound_molecule_e": -0.2, "binding_energy_eV": {"r²SCAN+rVV10": -0.95, "rev-vdW-DF2": -0.64, "optB88-vdW": -0.68, "spread": "0.31 eV (33%)"}, "vibrations": "calculated", "desorption": {"log10_prefactor_per_second_at_400_C": 18.0, "log10_rate_constant_per_second": {"r²SCAN+rVV10": [9.6, 11.5, 12.7], "rev-vdW-DF2": [12.6, "at once", "at once"], "optB88-vdW": [12.2, "at once", "at once"], "spread": [3.0, null, null]}}}, "fastest_reaction_by_r²SCAN+rVV10_at_400_C": {"equation": "butanal → C₄H₇O* + H*, by C–H scission", "doubts": ["Some of these results are doubtful; see the notes after them."], "sort": "scission of one of its C–H bonds", "lengths_at_its_top_Å": {"C–H, parting": 1.19}, "bader_charge_of_the_gas's_atoms_at_its_end_e": 0.0, "barrier_eV": {"r²SCAN+rVV10": 0.12, "rev-vdW-DF2": 0.11, "optB88-vdW": 0.15, "spread": "0.04 eV (33%)"}, "top_eV": {"r²SCAN+rVV10": -0.83, "rev-vdW-DF2": -0.53, "optB88-vdW": -0.54, "spread": "0.30 eV (36%)"}, "vibrations": "calculated", "log10_prefactor_per_second_at_400_C": 12.5, "notes_on_the_results": {"doubts": ["By r²SCAN+rVV10 at 400 °C its H could return within a second, so its rate holds only if that H is carried off."]}}, "notes_on_the_results": {"doubts": ["The program warned of the electronic state or energy of the bound molecule (unconfirmed nonmagnetic state)."]}}, "SiO₂": {"cell": "1.45 nm², 101 atoms before the gas, 1×1 k-points and 540 eV", "whole_molecule": {"held_by": "2 hydrogen bonds between its O and the face's H", "shortest_distances_Å": {"its O to the face's H": 1.8}, "bader_charge_of_the_bound_molecule_e": 0.05, "binding_energy_eV": {"r²SCAN+rVV10": -1.19, "rev-vdW-DF2": -1.14, "optB88-vdW": -1.36, "HSE06-D3(BJ)": -1.23, "ωB97M-V": -1.19, "spread": "0.22 eV (18%)"}, "vibrations": "calculated", "desorption": {"log10_prefactor_per_second_at_400_C": 17.8, "log10_rate_constant_per_second": {"r²SCAN+rVV10": [7.6, 9.9, 11.3], "rev-vdW-DF2": [8.1, 10.2, 11.6], "optB88-vdW": [5.9, 8.6, 10.2], "HSE06-D3(BJ)": [7.2, 9.5, 11.0], "ωB97M-V": [7.6, 9.9, 11.3], "spread": [2.2, 1.6, 1.4]}}}, "fastest_reaction_by_r²SCAN+rVV10_at_400_C": {"equation": "butanal → C₄H₈O*, with new covalent bonds", "sort": "a reaction in which the face's O–Si bond parts", "lengths_at_its_top_Å": {"O–Si, parting": 1.91, "C–O, forming": 1.87, "O–Si, forming": 1.84}, "bader_charge_of_the_gas's_atoms_at_its_end_e": -0.22, "barrier_eV": {"r²SCAN+rVV10": 1.85, "rev-vdW-DF2": 1.86, "optB88-vdW": 1.96, "HSE06-D3(BJ)": 2.03, "ωB97M-V": 1.96, "spread": "0.18 eV (10%)"}, "top_eV": {"r²SCAN+rVV10": 0.66, "rev-vdW-DF2": 0.72, "optB88-vdW": 0.6, "HSE06-D3(BJ)": 0.79, "ωB97M-V": 0.77, "spread": "0.19 eV (29%)"}, "vibrations": "calculated and estimated", "log10_prefactor_per_second_at_400_C": 12.0}, "other_reactions": [{"equation": "O–H* + butanal → O–(butanal·H)*", "r²SCAN+rVV10": {"top_eV": 0.0}, "notes_on_the_results": {"doubts": ["At 400 °C its product mostly falls back."]}}]}}, "inhibitor_layers": {"Pt(111)": {"form": "a layer of C₄H₇O from butanal, held by C–Pt and O–Pt bonds (butanal → C₄H₇O* + ½ H₂)", "molecules_in_the_cell": 9, "molecules_per_nm2": 5.4, "height_Å": 6.3, "bonds_to_the_face": {"C–Pt": {"for_each_molecule": 1.0, "mean_Å": 1.96}, "O–Pt": {"for_each_molecule": 0.4, "mean_Å": 2.26}}, "share_of_the_face_hidden_from_above": 0.99, "widest_opening_from_above_Å": 0.4, "widest_opening_with_one_missing_Å": 3.1, "energy_of_adding_the_first_eV": {"r²SCAN+rVV10": -1.48, "rev-vdW-DF2": -1.18, "optB88-vdW": -1.22, "spread": "0.30 eV (20%)"}, "loss_by_heat": {"equation": "C₄H₇O* → C₄H₆O + H*", "doubts": ["Some of these results are doubtful; see the notes after them."], "top_eV": {"r²SCAN+rVV10": 1.03, "rev-vdW-DF2": 1.04, "optB88-vdW": 1.14, "spread": "0.11 eV (11%)"}, "note": "In r²SCAN+rVV10 its top is crossed far faster than this, and the rate is set by the escape of what leaves.", "reaction_energy_with_the_by_product_adsorbed_eV": {"r²SCAN+rVV10": 0.29, "rev-vdW-DF2": 0.38, "optB88-vdW": 0.47, "spread": "0.18 eV (62%)"}, "reaction_energy_with_the_by_product_in_the_gas_eV": {"r²SCAN+rVV10": 2.21, "rev-vdW-DF2": 1.92, "optB88-vdW": 2.08, "spread": "0.29 eV (13%)"}, "vibrations": "calculated", "log10_rate_per_molecule_per_second": {"r²SCAN+rVV10": [-0.2, 4.0, 6.6], "rev-vdW-DF2": [2.6, 5.8, 7.3], "optB88-vdW": [1.1, 4.8, 6.6], "spread": [2.8, 1.8, 0.7]}, "notes_on_the_results": {"doubts": ["The layer is crowded, in that its weakest molecule gains 0.7 eV less than a lone one in r²SCAN+rVV10. Any one molecule's loss can relieve that, so a fast loss may only thin the layer."]}}, "loss_by_H₂": {"equation": "C₄H₇O* + H₂ → butanal + H*", "doubts": ["Some of these results are doubtful; see the notes after them."], "top_eV": {"r²SCAN+rVV10": 0.54, "rev-vdW-DF2": 0.63, "optB88-vdW": 0.69, "spread": "0.15 eV (28%)"}, "reaction_energy_with_the_by_product_in_the_gas_eV": {"r²SCAN+rVV10": 0.74, "rev-vdW-DF2": 0.6, "optB88-vdW": 0.81, "spread": "0.21 eV (28%)"}, "vibrations": "calculated", "log10_rate_per_molecule_per_second": {"r²SCAN+rVV10": [-2.1, -0.9, -0.1], "rev-vdW-DF2": [-3.0, -1.5, -0.6], "optB88-vdW": [-3.5, -1.9, -0.9], "spread": [1.4, 1.0, 0.8]}, "notes_on_the_results": {"doubts": ["Its saddle is DFT's version of a proposed path's top, and wasn't joined to the reactants and the product, so a higher one may lie on the way.", "This is of H₂'s binding. No bound state of the whole molecule was found.", "The layer is crowded, in that its weakest molecule gains 0.7 eV less than a lone one in r²SCAN+rVV10. Any one molecule's loss can relieve that, so a fast loss may only thin the layer."]}}}, "SiO₂": {"no_layer": "No layer was built, since by r²SCAN+rVV10 the whole molecule leaves within a second even at 100 °C, and no reaction that was found would leave a lasting product within an hour at 1 kPa and up to 400 °C."}}, "precursor_on_a_full_layer": {"Pt(111)": {"note": "These take the layer as given, though r²SCAN+rVV10 doesn't show it to stay at 400 or 550 °C.", "cell": "1.67 nm², with 208 atoms in the slab and its layer, 2×2 k-points and a cutoff of 570 eV", "doubts": ["Some of these results are doubtful; see the notes after them."], "whole_molecule": {"held_by": "the charge that it has traded with the surface, with no bond or hydrogen bond, going by distances", "shortest_distances_Å": {"its Cl to an inhibitor's H": 2.83}, "height_of_its_Mo_above_the_undisturbed_layer's_highest_heavy_atom_Å": 2.6, "bader_charge_of_the_bound_molecule_e": -0.49, "binding_energy_eV": {"r²SCAN+rVV10": -0.94, "rev-vdW-DF2": -0.76, "optB88-vdW": -1.02, "spread": "0.26 eV (28%)"}, "vibrations": "estimated", "desorption": {"log10_prefactor_per_second_at_400_C": 16.8, "log10_rate_constant_per_second": {"r²SCAN+rVV10": [9.2, 10.9, 12.0], "rev-vdW-DF2": [10.9, 12.2, 13.1], "optB88-vdW": [8.4, 10.3, 11.5], "spread": [2.5, 1.9, 1.6]}}}, "fastest_reaction_by_r²SCAN+rVV10_at_400_C": {"equation": "MoCl₅ → MoCl₄* + Cl*", "doubts": ["Some of these results are doubtful; see the notes after them."], "sort": "scission of its Mo–Cl bond", "lengths_at_its_top_Å": {"Mo–Cl, parting": 2.94}, "barrier_eV": {"r²SCAN+rVV10": 1.35, "rev-vdW-DF2": 1.86, "optB88-vdW": 1.87, "spread": "0.52 eV (39%)"}, "top_eV": {"r²SCAN+rVV10": 0.41, "rev-vdW-DF2": 1.1, "optB88-vdW": 0.85, "spread": "0.69 eV (168%)"}, "reaction_energy_eV": {"r²SCAN+rVV10": -0.52, "rev-vdW-DF2": -0.01, "optB88-vdW": -0.19, "spread": "0.51 eV (98%)"}, "vibrations": "from the clean face and estimated", "log10_prefactor_per_second_at_400_C": 11.9, "notes_on_the_results": {"doubts": ["By r²SCAN+rVV10 at 400 °C its product mostly falls back, so its rate rests on the assumed further step, and would be higher if that is quicker.", "Its product is a neutral MoCl₄ with no bond to the face or the layer, which could desorb. That wasn't calculated, so its rate isn't that of anything's staying, and leaves out any escape before that product falls back.", "The search met a form of the layer that lies 0.19 eV below the one that it was given, and its energies count from that.", "The search moved inhibitors by up to 1.8 Å across the face, and the energies include that. No barrier to those moves was calculated, so the layer may block more than this shows."]}}, "other_reactions": [{"equation": "[C₄H₇O]* + MoCl₅ → Cl* + [C₄H₇O]MoCl₄*, where the inhibitor's group is in square brackets", "doubts": ["Some of these results are doubtful; see the notes after them."], "r²SCAN+rVV10": {"top_eV": 0.53, "reaction_energy_eV": 0.23}, "notes_on_the_results": {"doubts": ["At 400 °C its product mostly falls back.", "Its saddle wasn't followed down to the reactants and the products.", "The search met a form of the layer that lies 0.19 eV below the one that it was given, and its energies count from that."]}}], "notes_on_the_results": {"doubts": ["The bound precursor is partly or wholly an ion, with no bond to the face or the layer. Such ions repel, so this binding holds only for about one to a cell, and doesn't show that they would fill the sites. No hybrid checked that transfer of charge, which semilocal functionals tend to overstate.", "The search met a form of the layer that lies 0.19 eV below the one that it was given, and its energies count from that."]}}}, "precursor_on_a_layer_with_one_molecule_missing": {"Pt(111)": "Its search failed, or found no lasting reaction though the full layer's did, so no value is given."}, "comparison": {"about": "These are calculated steps on ideal slabs, and no forecast of whether or where a film grows, even where the methods agree. A rule that we built on such steps called 22 of 50 published cases of selective deposition rightly (44%), where always saying “no selectivity” gets 25. What follows comes from the same states as the rates above. The precursor's uptake is how often an empty site gains it for at least a second. Where the bound molecule stays that long, every collision is assumed to count, less any that a calculated saddle before that state turns back. Otherwise it's the collisions times the chance of its likeliest reaction that leaves its central atom there. It has a range where a product can fall back or carry that atom off, or where the whole molecule, if it ignored its neighbours, would fill most sites but leaves within a second, as the further step that uses that state up takes a second or no time. Where r²SCAN+rVV10 has a by-product leave within that second, its calculated exit is the further step, and gives no range. By our own criterion the inhibitor stays where a lone molecule takes the layer's form within 100 s at 100 Pa, and then can't return to the gas within a second. A form that loses an H to a metal, or an acidic one to a bare metallic nitride's N or a metal's adsorbed O (whose hop to the metal is assumed), stays instead unless it's over 0.2 eV uphill in free energy, with that H adsorbed or gone as H₂ at 0.1 Pa, and always where we lack the H's energy. The layer is then taken to be complete, unless heat removes one of its molecules, or takes one over the top of a scission on a metal (other than a β hydrogen's), within a second, which may only thin it, and the precursor then has no rate. Nor has it where a form that wouldn't last crosses such a top, or loses one of two fragments other than H, sooner than it returns to the gas. Otherwise, where no form stays the surface is taken to be clean, though a few molecules may still break there, and where only another form does, whose layer wasn't calculated, the precursor has no rate. A layer is full by our own cut-off on what a further molecule gains, and a missing molecule's site is as it was before the inhibitor came. Further bonds, cross-links and reactions of a molecule's leftover ligands are left out, and only a few sorts of loss were searched. A form that has given off a by-product is assumed not to return, though on a hydroxylated oxide it might, by taking a neighbouring OH's proton.", "the_inhibitor's_fate": {"Pt(111)": {"r²SCAN+rVV10": ["stays", "thins or decomposes", "thins or decomposes"], "rev-vdW-DF2": ["thins or decomposes", "thins or decomposes", "thins or decomposes"], "optB88-vdW": ["thins or decomposes", "thins or decomposes", "thins or decomposes"]}, "SiO₂": {"r²SCAN+rVV10": ["reacts too slowly to stay", "reacts too slowly to stay", "reacts too slowly to stay"], "rev-vdW-DF2": ["reacts too slowly to stay", "reacts too slowly to stay", "doesn't stay"], "optB88-vdW": ["reacts too slowly to stay", "reacts too slowly to stay", "doesn't stay"], "HSE06-D3(BJ)": ["reacts too slowly to stay", "reacts too slowly to stay", "reacts too slowly to stay"], "ωB97M-V": ["reacts too slowly to stay", "reacts too slowly to stay", "reacts too slowly to stay"]}}, "log10_of_the_precursor's_uptake_on_Pt(111)_over_that_on_SiO₂": {"without the inhibitor": {"r²SCAN+rVV10": [1.0, 1.8, 2.2], "rev-vdW-DF2": [2.0, 2.5, "0.3 to 2.8"], "optB88-vdW": [0.0, 0.2, "-2.0 to 1.0"], "spread": [2.0, 2.3, 4.2]}}, "at_400_C": {"the inhibitor": "By r²SCAN+rVV10, on Pt(111) the inhibitor thins or decomposes, and on SiO₂ it reacts too slowly to stay. On Pt(111) the layer's form lasts only if the H that it loses is carried off. On Pt(111) heat removes a better-held molecule of the layer in about 10^-4 s (C₄H₇O* → C₄H₆O + H*, +2.2 eV), which may only thin it, as it's crowded. What that leaves can differ from the calculated gap. On Pt(111) H₂ removes a better-held molecule of the layer in very roughly 10^1 s (C₄H₇O* + H₂ → butanal + H*, +0.7 eV), which may only thin it, as it's crowded. What that leaves can differ from the calculated gap.", "without the inhibitor": "By r²SCAN+rVV10, on Pt(111) the precursor binds by 3.3 eV and stays, and is assumed to be taken up at every collision, which is an upper limit, as any barrier on its way in is left out. On SiO₂ the precursor is taken up by reacting (O–H* + MoCl₅ → O–MoCl₄* + HCl), at about 10^2 s⁻¹. On SiO₂ that reaction may have an easier way than the one that is given, so the rate may be too low. Its calculated uptake is at least tenfold faster on Pt(111) by r²SCAN+rVV10 and rev-vdW-DF2, but within tenfold on the two by optB88-vdW. It's over 1 s⁻¹ on both by all 3 methods."}}}